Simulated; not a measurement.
{"step": "Al(N(CH3)2)F* → AlF* + N(CH3)2*", "face": "NiAl(100)", "about": "Part of a network of reactions for the thermal atomic layer deposition of NiAl on itself. The slab was cut from the crystal at rev-vdW-DF2's lattice (a = 2.881 Å), and is 8.6 Å thick, with its lowest 57% of atoms held and Al outermost. In rev-vdW-DF2 its surface energy is 26% above that of the lowest face that was tried, (110), at chemical potentials midway between those of the film's equilibria with its two neighbouring solids. In rev-vdW-DF2's tests of this slab with Cl, CO and an adatom, a finer k-mesh than the energies' moved an energy of adsorption by up to 0.02 eV (1.4%), a wider cell (where the site was the same) by 0.007 eV (0.4%), and more held layers by 0.03 eV (1.9%), where the percentages are of those energies' mean size.", "method": "Plane-wave PAW DFT in our DFT code. rev-vdW-DF2 made the structures and vibrations, from starts that learned potentials proposed, and r²SCAN+rVV10, optB88-vdW and RPBE are single points on those structures. optB88-vdW is close kin to rev-vdW-DF2, so their agreement shows little, and RPBE has no dispersion, so it binds large fragments too weakly. A star marks what is adsorbed. Each fragment is alone in its cell on a clean face, where a film that grows is crowded and rough. Energies are electronic, with no zero-point energy unless they say so. The slab is Al48Ni36, with its lowest 48 atoms held, in a cell of 1.00 nm² by 25 Å, with a dipole correction. Its k-mesh is 2×2 shifted for structures and 3×3 shifted for energies, which are extrapolated from a Gaussian smearing of 0.2 eV. Each energy had a search for lower electronic states. rev-vdW-DF2's also tested for a magnet, and the other methods have spin only where it found one. Wavenumbers are with the slab held still, so by the reduced mass the stretch of a bond to one of its atoms is too low, by up to about half where that atom is much the lighter. Reactants and products are each at their lowest found, and apart, from runs that aren't among those timed here. Atoms count as bonded within 1.22 times the sum of their covalent radii plus 0.1 Å, and hollows of different stacking aren't told apart.", "search": "The learned potential PET-MAD began 18 scans and 40 guesses with the bonds half made, and refined the lowest, which it also tried at 24 other places. Another learned potential climbed from 32 copies of the lowest tops. DFT tried 3 of the lowest paths, and a lower one may exist. Moves between sites and conformers are taken to be faster than the step. One calculator jumped between all these structures, which is the likely cause of any warning on its trajectory's energy.", "known_errors": ["Against 15 barriers of small molecules on Ru, Rh, Ir and NiAl, derived from measurements (three are those of functionals that match molecular beams, one of them RPBE), the mean absolute error was 0.41 eV (46% of the mean size) in rev-vdW-DF2, 0.50 (55%) in r²SCAN+rVV10, 0.35 (39%) in optB88-vdW and 0.16 (18%) in RPBE. On average rev-vdW-DF2 put the 7 from the gas 0.56 eV (77%) too low, the 5 splittings on the surface 0.29 eV (31%) too low and the 3 recombinations 0.28 eV (22%) too high. In rev-vdW-DF2, 29 differences between them of over 0.2 eV (0.87 on average) were 58% off, and 86% had the right sign. So rev-vdW-DF2 missed our pass mark (0.2 eV and 25%, with differences under 50% off and 85% right in sign). RPBE met it. Trends between faces are barely tested. No measured case had a halogen, a precursor or a large ligand, or was on Mo or a silicide.", "In all 26 whole reactions that were checked against tabulated enthalpies (of metal halides, carbonyls and RuO₄), all four methods put the way from the gaseous precursor to the film too far uphill, by a mean 1.6 to 1.9 eV a molecule (47% to 57% of the mean size). Their spread doesn't show this error, and how it's shared among the steps is unknown.", "A random 162 steps were searched again on PET-MAD alone, about three times as hard and from another seed. In rev-vdW-DF2 its top was over 0.1 eV lower (about 14% of a typical barrier) in 24, and that much higher in 11. Only 10 of the lower ones were converged saddles that lead to the products, and those were at most 0.5 eV lower.", "As a test of the program alone, VASP made r²SCAN+rVV10 single points on the same structures for 1099 steps of smaller fragments without spin. Its barriers differed from our DFT code's by a mean 0.004 eV (0.6% of their mean size), and by at most 0.03."], "outcome": "The top is a saddle that was converged on DFT's forces, with a negative curvature along its mode. DFT relaxations from its two sides gave the structures before and after it. Those could stop at 0.05 eV/Å, so either may be a shelf and no true minimum.", "top_above_the_reactants_eV": {"rev-vdW-DF2": 0.85, "r²SCAN+rVV10": 1.03, "optB88-vdW": 0.81, "RPBE": 0.78, "range": "0.25 eV, 29% of their mean size (0.22 eV without RPBE)"}, "reaction_energy_eV": {"rev-vdW-DF2": -0.14, "r²SCAN+rVV10": -0.11, "optB88-vdW": -0.14, "RPBE": -0.26, "range": "0.15 eV, 92% of their mean size (0.03 eV without RPBE)", "signs": "agree"}, "rates": {"about": "By transition-state theory, at kT/h over the highest in free energy of the top and the two sides, with no tunnelling, diffusion or count of equivalent paths. Where two fragments meet, a constant is per site, and is to be multiplied by both coverages. The adsorbate's atoms vibrate harmonically on a rigid slab, with imaginary modes and those under 50 cm⁻¹ raised to that, which understates the entropy of what is loosely bound.", "°C": [200, 300, 400], "forward": {"rev-vdW-DF2_zero_point_change_to_the_top_eV": -0.06, "rev-vdW-DF2_prefactor_over_the_top_at_300_°C_per_s": "2.0e+13", "log10_rate_constant_per_s": {"rev-vdW-DF2": [4.9, 6.4, 7.4], "r²SCAN+rVV10": [3.0, 4.8, 6.1], "optB88-vdW": [5.2, 6.7, 7.7], "RPBE": [5.6, 7.0, 8.0], "range": [2.6, 2.2, 1.9], "range_without_RPBE": [2.2, 1.9, 1.6]}}, "backward": {"rev-vdW-DF2_zero_point_change_to_the_top_eV": -0.04, "rev-vdW-DF2_prefactor_over_the_top_at_300_°C_per_s": "1.8e+13", "log10_rate_constant_per_s": {"rev-vdW-DF2": [3.1, 4.9, 6.2], "r²SCAN+rVV10": [1.5, 3.6, 5.1], "optB88-vdW": [3.5, 5.2, 6.4], "RPBE": [2.5, 4.4, 5.8], "range": [2.0, 1.6, 1.3], "range_without_RPBE": [2.0, 1.6, 1.3]}}}, "in_rev-vdW-DF2": {"apart": {"Al(N(CH3)2)F*": "Al to 4 Al; N to 1 Al", "AlF*": "Al to 4 Al", "N(CH3)2*": "N to 2 Al"}, "along_the_path": {"before": {"eV_against_the_top_on_the_structures_mesh": -0.84, "parting_Al1–N6_Å": 1.99, "bonded": "Al to 4 Al; N to 1 Al"}, "top": {"eV_against_the_top_on_the_structures_mesh": 0.0, "parting_Al1–N6_Å": 3.0, "bonded": "Al to 2 Al; N to 1 Al"}, "after": {"eV_against_the_top_on_the_structures_mesh": -0.68, "parting_Al1–N6_Å": 3.68, "bonded": "Al to 4 Al; N to 2 Al"}}, "at_the_top": {"bonds_to_the_slab_Å": {"Al1–Al(s)": [2.53, 2.59], "N6–Al(s)": [1.88]}, "own_bonds_Å": {"C2–N6": 1.46, "N6–C7": 1.46, "Al1–F11": 1.67}, "bader_charge_e": -1.12, "bader_charges_e": {"Al1": 0.57, "C2": 0.33, "N6": -1.37, "C7": 0.32, "F11": -0.89}, "work_function_eV": {"clean": 4.22, "with_it": 4.6}, "largest_move_of_a_slab_atom_Å": 0.22, "wavenumbers_cm-1": "135i 70 73 81 92 109 173 194 209 220 249 270 286 499 784 917 1028 1068 1108 1116 1203 1380 1385 1406 1421 1434 1450 2824 2848 2861 2916 2933 2950", "structure_Å": "Al1 0.00 0.00 2.07; C2 -2.86 1.88 2.83; H3 -2.34 2.68 2.27; H4 -3.86 2.27 3.11; H5 -2.28 1.72 3.76; N6 -2.93 0.65 2.05; C7 -3.47 -0.42 2.89; H8 -3.43 -1.39 2.35; H9 -2.88 -0.53 3.81; H10 -4.52 -0.24 3.18; F11 -0.02 -0.06 3.75; Al(s) 0.61 1.52 0.06; Al(s) -0.97 -1.00 -0.04; Al(s) -3.32 0.69 0.21"}}, "run_times": ["a search for a fragment's poses with the learned potential PET-MAD (95 atoms): 584 s on 16 vCPUs (AMD EPYC).", "a search for a step's saddles with the learned potential PET-MAD (95 atoms): 1,052 s on 16 vCPUs (AMD EPYC).", "rev-vdW-DF2 search for a saddle and its ends in our DFT code, with the learned potential PET-MAD choosing the steps, 2 runs (95 atoms): 514 to 669 s each on 16 vCPUs (AMD EPYC, Intel Xeon).", "rev-vdW-DF2 relaxation of a slab in our DFT code (84 atoms): 53 s on 16 vCPUs (Intel Xeon).", "rev-vdW-DF2 single point on a slab in our DFT code, with a search for lower electronic states, 3 runs (84 to 95 atoms): 25 to 516 s each on 16 vCPUs (AMD EPYC, Intel Xeon).", "r²SCAN+rVV10 single point on a slab in our DFT code, with a search for lower electronic states, 2 runs (84 to 95 atoms): 139 to 214 s each on 16 vCPUs (AMD EPYC, Intel Xeon).", "optB88-vdW single point on a slab in our DFT code, with a search for lower electronic states, 2 runs (84 to 95 atoms): 37 to 47 s each on 16 vCPUs (AMD EPYC, Intel Xeon).", "RPBE single point on a slab in our DFT code, with a search for lower electronic states, 2 runs (84 to 95 atoms): 49 to 58 s each on 16 vCPUs (AMD EPYC, Intel Xeon).", "searches for saddles and their ends with a learned potential, and not DFT (95 atoms): 19 s on one shared H100.", "rev-vdW-DF2 force constants of an adsorbate by finite differences in our DFT code, 2 runs (95 atoms): 540 to 551 s each on 16 vCPUs (AMD EPYC)."]}